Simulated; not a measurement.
{"formula": "ErPS", "space_group": "Pnma", "property": "relaxed structure and formation energy", "method": {"name": "r²SCAN", "program": "our DFT code", "known_error": "On compounds of trivalent lanthanides with 4f in the core in our tests, it missed measured volumes by 1.5% and five formation enthalpies by 0.1 eV per atom on average. Its competing phases and elements may have used any of our builds. Put on one zero, their energies agreed within 0.13 meV per atom in nine of ten, but about one magnetic run in fifty ended in another state."}, "notes": ["A learned potential took the relaxation's first steps, and DFT finished it. No distortion of lower symmetry was looked for, except any that an order of spins or orbitals brings, so the crystal may be unstable against one.", "The hull is built from a list of measured and predicted phases of these elements, in the same method. Most of those were relaxed by a learned potential and then loosely by DFT, which in a few left the potential's cell as it was.", "A label such as Er1 counts that element's sites, in the structure's order.", "Er is calculated as trivalent, with its 4f electrons held in the core, so their moment and levels are left out. Its PAW file is pslibrary's, regenerated with an added f projector that was set by agreement with VASP.", "Holding 4f in the core leaves false steps in formation energy from one lanthanide to the next. The energy above the hull mostly cancels these steps. A frozen 4f shell overstates the lanthanides' contraction. In our r²SCAN tests against measured cells, insulators' volumes were typically 2% too large with Pr or Nd and 1 to 2% too small with Dy to Tm, against 0.5% too large with Y, La or Lu."], "caution": "Some of these results are doubtful; see the notes after them.", "values": {"formation_energy_eV_per_atom": -1.8, "energy_above_hull_meV_per_atom": 0, "band_gap_eV": 0.33, "gap_is_direct": false, "least_direct_gap_eV": 0.34, "density_g_per_cm3": 6.6, "volume_Å3_per_atom": 19.31, "magnetic_order_without_4f_moments": "none", "dimensions_of_bonding": 3, "is_polar": false, "nearest_neighbours_Å": {"P–P": 2.24, "Er–S": 2.71}, "neighbours": {"Er1": "5 S at 2.71 to 2.80 Å and 4 P (2 at 2.88 and 2 at 3.07 Å)", "Er2": "5 S at 2.75 to 2.86 Å and 4 P (2 at 3.06 and 2 at 3.08 Å)", "P": "2 P at 2.24 and 2.25 Å (100° apart) and 4 Er at 2.88 to 3.08 Å", "S1": "5 Er at 2.71 to 2.80 Å", "S2": "5 Er at 2.73 to 2.86 Å"}, "shortest_distances_of_other_pairs_Å": {"Er–Er": 3.73}, "lowest_mixture_of_other_formulas": [{"formula": "Er2S3", "space_group": "Ia-3", "share_of_atoms": 0.556, "formation_energy_eV_per_atom": -2.407, "structure_is_by_analogy": true}, {"formula": "ErP5", "space_group": "P2_1/m", "share_of_atoms": 0.333, "formation_energy_eV_per_atom": -0.642, "structure_is_by_analogy": true}, {"formula": "ErP", "space_group": "Fm-3m", "share_of_atoms": 0.111, "formation_energy_eV_per_atom": -1.871, "structure_is_from": "the Materials Project"}], "energy_above_that_mixture_meV_per_atom": -41}, "structure": {"cell": {"a": 5.305, "b": 5.275, "c": 16.562}, "sites": [["Er", "4c", 0.0124, 0.25, 0.1464], ["Er", "4c", 0.4853, 0.25, 0.8618], ["P", "8d", 0.208, 0.5364, 0.9974], ["S", "4c", 0.009, 0.25, 0.3156], ["S", "4c", 0.4867, 0.25, 0.6889]], "relaxed_in": "r²SCAN", "before_relaxation": {"source": "a calculated one from the Materials Project", "space_group": "Pnma", "cell": {"a": 5.3, "b": 5.277, "c": 16.569}, "sites": [["Er", "4c", 0.0138, 0.25, 0.1464], ["Er", "4c", 0.4838, 0.25, 0.8617], ["P", "8d", 0.2077, 0.5376, 0.9973], ["S", "4c", 0.0103, 0.25, 0.3155], ["S", "4c", 0.4851, 0.25, 0.689]]}}, "notes_on_the_results": {"notes": ["With a gap as narrow as this crystal's, r²SCAN can put the wrong valley lowest, as it does in Ge.", "Through its 4 P and 5 S, each Er shares faces with 4 Er, edges with 8 Er, and corners with 4 Er.", "The formation energy is relative to hcp Er (taken without spin, though weak 5d moments would lower that metal by about 20 meV per atom in r²SCAN with 4f frozen), black P (measured enthalpies usually start from red P or else from white P, which lies higher) and orthorhombic S₈.", "The Er₂S₃ in the mixture lies 11 meV per atom below a measured form, which is in space group P2_1/m (COD 1526828).", "Learned potentials relaxed some other structures of this formula and put them higher, and DFT didn't calculate them, so one may still be lower. The nearest is in space group P4/nmm, and is estimated to lie about 20 meV per atom higher.", "The relaxed crystal is itself among the listed phases, one from the Materials Project, and the Materials Project or the COD lists a sample in its space group.", "No moments survive from a start with parallel spins.", "The band gap is indirect, from the zone-boundary point k = (0.5, 0, 0.5) to the zone-boundary point k = (0.5, 0, 0). At their nearest, the two edges' k-points lie 0.19 Å⁻¹ apart. The least direct gap lies at the zone-boundary point k = (0.5, 0, 0). Here k is in the reciprocal axes of the conventional cell.", "In r²SCAN, a gap as narrow as this crystal's is often half the real one, or less."]}, "run_times": {"relaxation_and_ground_state": ["The learned potential PET-OMat, first guess at the structure, which DFT may not use (24 atoms): 13 s on 4 vCPUs (AMD EPYC).", "Our DFT code, r²SCAN single point (24 atoms, 18 k-points, spin-polarised): 21 s on 4 vCPUs (AMD EPYC).", "Our DFT code, r²SCAN single point, 2 runs (24 atoms): 11 s (100 k-points) and 13 s (96 k-points) on 16 vCPUs (AMD EPYC).", "Our DFT code, r²SCAN relaxation (24 atoms, 50 k-points, 6 steps): 14 s on 16 vCPUs (AMD EPYC).", "Our DFT code, r²SCAN single point with band energies, 3 runs (24 atoms, 50 k-points): from 11 s (bands at 30 k-points) to 25 s (bands at 91 k-points) on 16 vCPUs (AMD EPYC), summing to 49 s.", "Together these used 25 vCPU-minutes."]}}